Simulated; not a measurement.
{"formula": "LiGeBO4", "space_group": "I-4", "property": "elastic stiffness", "method": {"name": "r²SCAN, from the stresses under strains of about 1% with the atoms relaxed, at 0 K", "program": "dft", "known_error": "In our tests of r²SCAN on semiconductors and insulators without moments, the bulk modulus was typically 6% from the measured one (167 crystals), and the shear modulus 4%, mostly too high (57)."}, "notes": ["The constants are the independent ones, in Voigt's notation, with x along a and y in the plane of a and b.", "The first three moduli are a polycrystal's, as Hill's means of Reuss's and Voigt's bounds, and they give the sound speeds and the Debye temperature. The hydrostatic bulk modulus is a single crystal's, in the limit of zero pressure. The minimum conductivity is Cahill's estimate of what vibrations alone would carry in the same solid fully disordered, at high temperature, and isn't the crystal's.", "An elastically stable crystal can still have unstable vibrations.", "The remaining notes are on the crystal's structure and ground state.", "The gap in r²SCAN is typically 20 to 30% too narrow, by our tests."], "values": {"bulk_modulus_GPa": 98.0, "shear_modulus_GPa": 63.4, "young_modulus_GPa": 156, "poisson_ratio": 0.23, "elastically_stable": true, "elastic_constants_GPa": {"C11": 176, "C12": 36.8, "C13": 76.1, "C33": 154, "C44": 79.5, "C66": 66.2, "C16": -3.1}, "density_g_per_cm3": 3.67, "hydrostatic_bulk_modulus_GPa": 97.8, "bulk_modulus_bounds_GPa": [97.8, 98.2], "shear_modulus_bounds_GPa": [60.6, 66.2], "universal_anisotropy_index": 0.46, "bulk_over_shear_modulus": 1.55, "young_moduli_along_x_y_z_GPa": [138, 138, 99.6], "linear_compressibilities_along_x_y_z_per_TPa": [3.68, 3.68, 2.85], "longitudinal_sound_speed_km_per_s": 7.05, "transverse_sound_speed_km_per_s": 4.16, "mean_sound_speed_km_per_s": 4.61, "debye_temperature_K": 637, "minimum_lattice_thermal_conductivity_W_per_m_K": 1.8}, "structure": {"cell": {"a": 4.496, "c": 6.909}, "sites": [["Li", "2a", 0, 0, 0], ["Ge", "2b", 0, 0, 0.5], ["B", "2c", 0, 0.5, 0.25], ["O", "8g", 0.1706, 0.287, 0.3679]], "relaxed_in": "r²SCAN", "starting_structure": "a measured one from the Crystallography Open Database"}, "ground_state": {"method": "r²SCAN", "program": "dft", "energy_above_hull_meV_per_atom": 0, "magnetic_order": "none"}, "run_times": {"this_property": ["r²SCAN relaxation in a fixed cell for the elastic constants, 3 runs (7 atoms, 245 k-points): from 9 s (1 step) to 18 s (4 steps) on 4 vCPUs (AMD EPYC), summing to 44 s.", "r²SCAN relaxation in a fixed cell for the elastic constants, 2 runs (7 atoms, 245 k-points): 9 s (5 steps) and 11 s (6 steps) on 16 vCPUs (AMD EPYC).", "Together these used 8.3 vCPU-minutes."]}}